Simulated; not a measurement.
{"formula": "NH6AsO4", "space_group": "I-42d", "property": "the elastic constants, and the bulk, shear and Young's moduli", "method": {"name": "small strains, starting from the crystal as relaxed in MS2", "program": "VASP 6.6.1", "run_in": "MS2", "as_run": ["VASP strained the relaxed crystal, in MS2."], "in_general": "The cell is strained slightly along each independent direction, its atoms are relaxed, and the elastic constants are read from the stresses, in the ground state's own method and magnetic order. The moduli are Hill's means for a dense polycrystal at 0 K. They say how a perfect crystal gives at first, and nothing of when it yields or breaks. Our DFT code, VASP or ABINIT gives the forces and stresses, and our own scripts fit the constants to them. Outside our DFT code they also relax the atoms, and they correct VASP's stress for its cutoff.", "caveats": ["In the real crystal, the H of each of the shortest hydrogen bonds lies in one of two places at random. Here it lies midway between them."]}, "notes": ["VASP strained the relaxed crystal, in MS2."], "caution": "Some of these results are doubtful; see the notes after them.", "values": {"bulk_modulus_in_GPa": null, "shear_modulus_in_GPa": null, "Young's_modulus_in_GPa": null}, "structure": {"cell": {"a": 7.597, "c": 7.859}, "sites": [["N", "4a", 0, 0, 0], ["H", "8d", 0.3469, 0.25, 0.125], ["H", "16e", 0.0193, 0.6102, 0.3241], ["As", "4b", 0, 0, 0.5], ["O", "16e", 0.0913, 0.66, 0.8711]], "relaxed_in": "MS2", "starting_structure": "a calculated one from the Materials Project"}, "notes_on_the_results": {"notes": ["Stiffness: a strain of about 1% moves atoms by up to 0.30 Å, and that cell ends about 24 meV per atom below the relaxed crystal. So the crystal is unstable, or only a small barrier keeps it from a lower structure, and there are no reliable elastic constants. Atoms of the site H1 move furthest, one of them roughly along b, under the strain ε₃ = +1%, ε₆ = −1.5% (x along a and y in the plane of a and b).", "A linear fit to the stresses all the same gives, in GPa, C₁₁ = 72.1, C₁₂ = 20.5, C₁₃ = 23.6, C₃₃ = 22.6, C₄₄ = 10.1, C₆₆ = −5.4 (atoms relaxed under strains of about 1%, x along a and y in the plane of a and b). By those the crystal would be mechanically unstable. These numbers may be far off, and don't count as results.", "That fit includes the lower structure's stress, so its numbers aren't this crystal's."]}, "run_times": {"this_calculation": ["The learned potential PET-OMat, finite-difference Hessian to precondition DFT's relaxation, 4 runs (24 atoms): 11 to 14 s each on 4 vCPUs (Intel Xeon), summing to 50 s.", "VASP, MS2 relaxation in a fixed cell for the elastic constants, unconverged (24 atoms, 5×5×5 k-mesh, 26 steps): 42 min on 16 vCPUs (Intel Xeon).", "VASP, MS2 single point for the elastic constants (24 atoms, 5×5×5 k-mesh): 2.2 min on 16 vCPUs (Intel Xeon).", "VASP, MS2 relaxation in a fixed cell for the elastic constants, 3 runs (24 atoms, 5×5×5 k-mesh): from 16 min (12 steps) to 47 min (22 steps) on 16 vCPUs, summing to 82 min.", "Together these used 34 vCPU-hours."]}}